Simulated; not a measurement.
{"formula": "TlIn2GaSe4", "space_group": "I222", "property": "electric field gradients and quadrupole couplings", "method": {"name": "r²SCAN+rVV10", "program": "dft", "known_error": "In our tests on 74 crystals, 83 quadrupole couplings of various elements lay typically 10% from the measured ones, and within 25% four times in five, though small ones can be far off."}, "notes": ["The gradients are for atoms at rest. Vzz is the tensor's principal value of largest size. A coupling is the size of eQVzz/h, for the isotope's tabulated quadrupole moment Q (Stone, IAEA, INDC(NDS)-0833, 2021). A site's number counts its element's sites in the structure's order.", "Spin–orbit coupling is left out, which can move the gradients at and beside Tl and In. In our tests it moved some heavy elements' by next to nothing, and Bi's in Bi₂Se₃ by over half.", "We haven't compared a gradient at Tl with measurement, so the known error doesn't cover it.", "The remaining notes are on the crystal's structure and ground state.", "The ground state's two gaps alone don't show whether spin–orbit coupling has inverted the bands.", "With spin–orbit coupling a gap in r²SCAN+rVV10 is usually too narrow, unless the bands are inverted, so it needn't be nearer the real one than the gap without."], "caution": "The crystal's structure or ground state is in some doubt; see the notes after the results.", "values": {"sites": {"Tl": {"Vzz_1e21_V_per_m2": 3.21, "asymmetry": 0.76}, "In1": {"Vzz_1e21_V_per_m2": -1.82, "asymmetry": 0.4, "isotope": "115In", "quadrupole_coupling_size_MHz": 34.0, "highest_NQR_line_MHz": 5.6}, "In2": {"Vzz_1e21_V_per_m2": -5.24, "asymmetry": 0.04, "isotope": "115In", "quadrupole_coupling_size_MHz": 97.8, "highest_NQR_line_MHz": 16.3}, "Ga": {"Vzz_1e21_V_per_m2": -0.97, "asymmetry": 0.16, "Vzz_axis": "along a", "isotope": "69Ga", "quadrupole_coupling_size_MHz": 4.03, "highest_NQR_line_MHz": 2.02}, "Se": {"Vzz_1e21_V_per_m2": -17.0, "asymmetry": 0.61}}}, "structure": {"cell": {"a": 6.612, "b": 8.01, "c": 8.045}, "sites": [["Tl", "2a", 0, 0, 0], ["In", "2b", 0.5, 0, 0], ["In", "2d", 0, 0.5, 0], ["Ga", "2c", 0, 0, 0.5], ["Se", "8k", 0.2303, 0.1686, 0.667]], "relaxed_in": "r²SCAN+rVV10", "starting_structure": "a calculated one from the Materials Project"}, "ground_state": {"method": "r²SCAN+rVV10", "program": "dft", "energy_above_hull_meV_per_atom": 49, "magnetic_order": "none"}, "notes_on_the_results": {"notes": ["By Löwdin's projections, Ga's p orbital along the axis of Vzz holds 0.56 electrons, and the two across it 0.58 each on average. These counts move charge from anions to cations, so they compare only between sites with like neighbours, and to about 0.03 electron. In our tests an imbalance of under 0.2 electron followed the gradient poorly.", "The remaining notes are on the crystal's structure and ground state.", "In r²SCAN+rVV10, a gap as narrow as this crystal's is often half the real one, or less."]}, "run_times": {"this_property": ["r²SCAN+rVV10 single point with electric field gradients (8 atoms, 192 k-points): 36 s on 4 vCPUs (Intel Xeon).", "r²SCAN+rVV10 single point (8 atoms, 192 k-points): 62 s on 4 vCPUs (Intel Xeon).", "Together these used 6.5 vCPU-minutes."]}}